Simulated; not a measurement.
{"series": "Asymmetric high-angle grain boundaries in RhSi (MnP type)", "what_changes": "the misorientation and the plane, drawn at random from those that fit a small cell, and not from a real film's", "about": "These values are gathered from the members' own records, and the series may have further members that aren't given here. A pair of members is compared in the methods that have both. The methods disagree on it if two put it in opposite orders, each by more than any stated margin, and it's otherwise too close to tell if one is within that margin. Signs are counted likewise. A percentage is null where the mean size is within the margin. Agreement between methods doesn't show that they're right.", "quantities": [{"quantity": "the specific resistance at 300 K, in fΩ m²", "methods_and_checks": ["Plane-wave DFT, of one flat boundary in a small repeat, which r²SCAN relaxed from learned potentials' proposals. A resistance is from the Landauer transmission, and leaves out the perfect crystals' ballistic one. We found no usable measurement of the resistance of a boundary or fault in such a compound. On elemental metals' clean boundaries this method missed its lab check, as in earlier studies, since real polycrystals resisted up to several times as much. These energies haven't been compared with measurements."], "members": [{"member": "asymmetric 41° boundary (1 -1 3)/(-2 -3 4)", "note": "In r²SCAN and PBEsol: a crystal's potential in the slab strays from its bulk's by over 0.15 eV somewhere, so the slab may be too short.", "r²SCAN": 4.28, "PBEsol": 4.23, "LAK": 4.56}, {"member": "asymmetric 42° boundary (5 -1 2)/(2 -1 -1)", "note": "Fewer than two of the independent searches ended on a form that r²SCAN puts within 0.03 J/m² of this one, so a lower one may well exist. In r²SCAN and PBEsol: a crystal's potential in the slab strays from its bulk's by over 0.15 eV somewhere, so the slab may be too short. In r²SCAN, PBEsol and LAK: a crystal has few channels. ", "r²SCAN": 7.7, "PBEsol": 7.57, "LAK": 8.27}, {"member": "asymmetric 61° boundary (-7 -1 2)/(-5 3 2)", "note": "Fewer than two of the independent searches ended on a form that r²SCAN puts within 0.03 J/m² of this one, so a lower one may well exist. In r²SCAN, PBEsol and LAK: a crystal has few channels. ", "r²SCAN": 10.0, "PBEsol": 9.51, "LAK": 10.9}, {"member": "asymmetric 67° boundary (1 -2 0)/(-1 -4 2)", "r²SCAN": 4.78, "PBEsol": 4.68, "LAK": 5.28}, {"member": "asymmetric 78° boundary (1 -3 -1)/(-4 2 -1)", "note": "Fewer than two of the independent searches ended on a form that r²SCAN puts within 0.03 J/m² of this one, so a lower one may well exist.", "r²SCAN": 5.13, "PBEsol": 5.09, "LAK": 5.43}, {"member": "asymmetric 81° boundary (-5 -3 -2)/(1 -3 6)", "note": "In r²SCAN, PBEsol and LAK: a crystal's potential in the slab strays from its bulk's by over 0.15 eV somewhere, so the slab may be too short.", "r²SCAN": 5.93, "PBEsol": 5.69, "LAK": 6.48}, {"member": "asymmetric 90° boundary (1 0 1)/(1 1 -2)", "note": "In r²SCAN, PBEsol and LAK: a crystal has few channels. In PBEsol: a crystal's potential in the slab strays from its bulk's by over 0.15 eV somewhere, so the slab may be too short.", "r²SCAN": 6.87, "PBEsol": 6.75, "LAK": 7.19}, {"member": "asymmetric 103° boundary (2 -1 2)/(1 3 -4)", "note": "In r²SCAN, PBEsol and LAK: a crystal's potential in the slab strays from its bulk's by over 0.15 eV somewhere, so the slab may be too short.", "r²SCAN": 5.36, "PBEsol": 5.32, "LAK": 5.72}], "agreement": {"margin": 0.3, "all methods": {"on_each_member's_sign": {"agree": 8, "disagree": 0}, "on_each_pair's_order": {"agree": 26, "disagree": 0, "too_close_to_tell": 2}}, "PBEsol against r²SCAN": {"on_each_member's_sign": {"agree": 8, "disagree": 0}, "on_each_pair's_order": {"agree": 27, "disagree": 0, "too_close_to_tell": 1}, "mean_difference": -0.151, "mean_absolute_difference_as_percent_of_the_mean_size": 2.4, "mean_absolute_difference_in_changes_between_members_as_percent_of_their_mean_size": 7.3}, "LAK against r²SCAN": {"on_each_member's_sign": {"agree": 8, "disagree": 0}, "on_each_pair's_order": {"agree": 26, "disagree": 0, "too_close_to_tell": 2}, "mean_difference": 0.472, "mean_absolute_difference_as_percent_of_the_mean_size": 7.6, "mean_absolute_difference_in_changes_between_members_as_percent_of_their_mean_size": 10.8}}}, {"quantity": "the energy, in J/m²", "methods_and_checks": ["Plane-wave DFT, of one flat boundary in a small repeat, which r²SCAN relaxed from learned potentials' proposals. A resistance is from the Landauer transmission, and leaves out the perfect crystals' ballistic one. We found no usable measurement of the resistance of a boundary or fault in such a compound. On elemental metals' clean boundaries this method missed its lab check, as in earlier studies, since real polycrystals resisted up to several times as much. These energies haven't been compared with measurements."], "members": [{"member": "asymmetric 41° boundary (1 -1 3)/(-2 -3 4)", "note": "In r²SCAN and PBEsol: a crystal's potential in the slab strays from its bulk's by over 0.15 eV somewhere, so the slab may be too short.", "r²SCAN": 1.29, "PBEsol": 1.3, "RPBE": 1.14}, {"member": "asymmetric 42° boundary (5 -1 2)/(2 -1 -1)", "note": "Fewer than two of the independent searches ended on a form that r²SCAN puts within 0.03 J/m² of this one, so a lower one may well exist. In r²SCAN and PBEsol: a crystal's potential in the slab strays from its bulk's by over 0.15 eV somewhere, so the slab may be too short. In r²SCAN, PBEsol and LAK: a crystal has few channels. ", "r²SCAN": 1.16, "PBEsol": 1.15, "RPBE": 1.02}, {"member": "asymmetric 61° boundary (-7 -1 2)/(-5 3 2)", "note": "Fewer than two of the independent searches ended on a form that r²SCAN puts within 0.03 J/m² of this one, so a lower one may well exist. In r²SCAN, PBEsol and LAK: a crystal has few channels. ", "r²SCAN": 1.23, "PBEsol": 1.22, "RPBE": 1.08}, {"member": "asymmetric 67° boundary (1 -2 0)/(-1 -4 2)", "r²SCAN": 0.97, "PBEsol": 1.01, "RPBE": 0.88}, {"member": "asymmetric 78° boundary (1 -3 -1)/(-4 2 -1)", "note": "Fewer than two of the independent searches ended on a form that r²SCAN puts within 0.03 J/m² of this one, so a lower one may well exist.", "r²SCAN": 1.05, "PBEsol": 1.09, "RPBE": 0.95}, {"member": "asymmetric 81° boundary (-5 -3 -2)/(1 -3 6)", "note": "In r²SCAN, PBEsol and LAK: a crystal's potential in the slab strays from its bulk's by over 0.15 eV somewhere, so the slab may be too short.", "r²SCAN": 1.31, "PBEsol": 1.29, "RPBE": 1.15}, {"member": "asymmetric 90° boundary (1 0 1)/(1 1 -2)", "note": "In r²SCAN, PBEsol and LAK: a crystal has few channels. In PBEsol: a crystal's potential in the slab strays from its bulk's by over 0.15 eV somewhere, so the slab may be too short.", "r²SCAN": 0.91, "PBEsol": 0.92, "RPBE": 0.82}, {"member": "asymmetric 103° boundary (2 -1 2)/(1 3 -4)", "note": "In r²SCAN, PBEsol and LAK: a crystal's potential in the slab strays from its bulk's by over 0.15 eV somewhere, so the slab may be too short.", "r²SCAN": 1.18, "PBEsol": 1.17, "RPBE": 1.05}], "agreement": {"margin": 0.03, "all methods": {"on_each_member's_sign": {"agree": 8, "disagree": 0}, "on_each_pair's_order": {"agree": 25, "disagree": 0, "too_close_to_tell": 3}}, "PBEsol against r²SCAN": {"on_each_member's_sign": {"agree": 8, "disagree": 0}, "on_each_pair's_order": {"agree": 26, "disagree": 0, "too_close_to_tell": 2}, "mean_difference": 0.00625, "mean_absolute_difference_as_percent_of_the_mean_size": 1.6, "mean_absolute_difference_in_changes_between_members_as_percent_of_their_mean_size": 15.1}, "RPBE against r²SCAN": {"on_each_member's_sign": {"agree": 8, "disagree": 0}, "on_each_pair's_order": {"agree": 25, "disagree": 0, "too_close_to_tell": 3}, "mean_difference": -0.126, "mean_absolute_difference_as_percent_of_the_mean_size": 11.1, "mean_absolute_difference_in_changes_between_members_as_percent_of_their_mean_size": 19.2}}}]}